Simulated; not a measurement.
{"formula": "SrCa3Te4", "space_group": "Cmmm", "property": "point defect", "of": {"defect": "Te vacancy", "site": ["Te", "4i", 0, 0.2543, 0]}, "method": {"name": "r²SCAN+rVV10 supercell at one k-point, searched from several starting structures in PBEsol, corrected for its size, and set against HSE06's band edges", "program": "VASP 6.6.1, with our DFT code for the band edges and the permittivity, and pydefect 0.10.1 for the correction", "known_error": "Seven anion vacancies' levels were 0.6 eV from measured ones on average; formation energies were 0.5 eV off for Schottky and Frenkel pairs, nearly all in halides, and a like calculation of neutral oxygen vacancies was 0.8 eV off."}, "notes": ["The remaining notes are on the crystal's structure and ground state.", "The gap in r²SCAN+rVV10 is typically 20 to 30% too narrow, by our tests.", "With spin–orbit coupling a gap in r²SCAN+rVV10 is usually too narrow, so it needn't be nearer the real one than the gap without."], "caution": "Some of these results are doubtful; see the notes after them.", "values": {"host_band_gap_eV": 2.31, "stable_charges": [2, 1, 0], "further_charges_may_be_stable": true, "transition_levels": [{"charges": "+2/+1", "above_valence_band_eV": 1.06, "below_conduction_band_eV": 1.26}, {"charges": "+1/0", "above_valence_band_eV": 1.94, "below_conduction_band_eV": 0.37}], "formation_energy_with_fermi_level_at_valence_band_top_eV": {"+2": -2.23, "+1": -1.17, "0": 0.78}, "formation_energy_with_fermi_level_in_mid_gap_eV": -0.01, "growth_for_these_energies": {"favours_the_defect": "most", "chemical_potentials_from_elements_at_0_K_eV": {"Te": -3.85}, "in_equilibrium_with": ["the phases into which the crystal would decompose, in its place", "elemental Ca", "solid CaTe from the Materials Project"]}, "opposite_growth": {"chemical_potentials_from_elements_at_0_K_eV": {"Te": 0.0}, "in_equilibrium_with": ["the phases into which the crystal would decompose, in its place", "elemental Te"], "adds_to_formation_energy_eV": 3.85}, "unpaired_electrons": {"+2": 0, "+1": 1, "0": 0}, "capture_of_a_carrier": {"charge_before": 2, "captures": "electron", "zero_phonon_line_eV": 1.26, "relaxation_energy_eV": 0.36, "mean_phonon_energy_meV": 19, "huang_rhys_factor": 19.3, "classical_barrier_to_nonradiative_capture_eV": 0.56, "emission_peak_if_radiative_eV": 0.9, "emission_width_at_300_K_eV": 0.33}}, "structure": {"cell": {"a": 9.095, "b": 12.858, "c": 4.545}, "sites": [["Sr", "2a", 0, 0, 0], ["Ca", "2b", 0.5, 0, 0], ["Ca", "4f", 0.25, 0.25, 0.5], ["Te", "4h", 0.2586, 0, 0.5], ["Te", "4i", 0, 0.2543, 0]], "relaxed_in": "r²SCAN+rVV10", "starting_structure": "a calculated one from the Alexandria database"}, "ground_state": {"method": "r²SCAN+rVV10", "program": "our DFT code", "energy_above_hull_meV_per_atom": 9, "magnetic_order": "none"}, "notes_on_the_results": {"notes": ["Charges from +2 to 0 were calculated, in a supercell of 48 atoms whose images lie 12.0 Å apart. There, at one mean-value k-point, away from Γ, VASP relaxed eight defect structures with PBEsol, and then, with r²SCAN+rVV10, the best at each charge that the defect held. A relaxation stops, often at its first step in the second functional, once it is predicted to gain under 4 meV more in the first or 8 meV in the second, and that gain is counted. One that runs out of steps may have up to 50 meV left. The size correction (after Kumagai and Oba) uses a static permittivity of 11.2. Of two sites it is on the one that is lowest at a charge of +2, by 0.08 eV in PBEsol. Its other charges were started only there, and on another site its levels may differ.", "Aligned by the mean electrostatic potential, HSE06's valence-band top lies 0.24 eV below r²SCAN+rVV10's, and its conduction-band bottom 0.16 eV above r²SCAN+rVV10's, whose gap is 1.91 eV with the supercell's settings. These values leave out spin–orbit coupling, which narrows the ground state's gap by 0.27 eV. Unless it is said below, a deep level stays put while those edges move, so its depth changes by that edge's shift.", "At a charge of +2, its 5 nearest Ca (at first 3.16 to 3.22 Å away) move about 0.25 Å outwards, and its nearest Sr (at first 3.27 Å away) moves about 0.1 Å outwards. At a charge of +1, with one unpaired electron and 56% of the atoms' spin on one Sr and five Ca, its 5 nearest Ca (at first 3.16 to 3.22 Å away) move about 0.1 Å outwards, and its nearest Sr (at first 3.27 Å away) moves about 0.05 Å inwards. At a charge of 0, its 5 nearest Ca (at first 3.16 to 3.22 Å away) move about 0.05 Å inwards, and its nearest Sr (at first 3.27 Å away) moves about 0.15 Å inwards.", "These energies put the crystal 9 meV per atom above its competing phases of other formulas, which is within the functional's error, so it is taken as level with them, which narrows the chemical potentials' range or fixes them.", "At a charge of +2 the defect can capture an electron from the conduction-band bottom, which frees 1.26 eV. The atoms then move, by 3.3 amu^½ Å in mass-weighted distance, and give 0.36 eV to phonons, so the emission peaks at 0.90 eV. Of that relaxation, 0.13 eV is the correction for the cell's size, mostly for the ions' polarisation beyond it. The motion and its forces are only those within the cell. By the forces that set off that motion, the phonons' mean energy is 19 meV, and so the Huang–Rhys factor is 19. That makes the band 0.19 eV wide at half its height in the cold, and 0.33 eV at 300 K. The two states' parabolas cross 0.56 eV up, which is the classical barrier to capture without light. Any error in HSE06's gap passes into these energies. Stiff modes rule the phonons' mean energy, so the Huang–Rhys factor is a lower bound. In our tests in GaN, this method's emission peaks were 0.15 to 0.9 eV too low.", "No run was made at a negative charge, since the search stops where PBEsol shows no level of the defect's own for more electrons, so such a state isn't ruled out.", "With the Fermi level less than 1.17 eV above the valence-band top its energy is below zero, so it would form until it had pushed the Fermi level back."]}, "run_times": {"this_property": ["Our DFT code, r²SCAN single point, 2 runs (8 atoms): 9 s (32 k-points) and 18 s (128 k-points) on 4 vCPUs (AMD EPYC).", "Our DFT code, r²SCAN single point with band energies, 2 runs (8 atoms, 32 k-points): 10 s (bands at 15 k-points) and 16 s (bands at 63 k-points) on 4 vCPUs (AMD EPYC).", "Our DFT code, HSE06 single point with band energies (8 atoms, 45 k-points, bands at 1 k-point): 47 s on 16 vCPUs (Intel Xeon).", "Our DFT code, r²SCAN single point with band energies (8 atoms, 105 k-points, bands at 4 k-points): 10 s on 4 vCPUs (Intel Xeon).", "Our DFT code, r²SCAN DFPT Γ-point phonons, permittivity and Born charges with their ground state (8 atoms, 54 k-points, further k-points of its own for the field's response): 1.9 min on 16 vCPUs (Intel Xeon).", "pydefect, finite-size charge corrections, 9 runs: 2 to 3 s each on 4 vCPUs, summing to 19 s.", "Its runs, timed or not, include those on the perfect crystal, and any on an element, but not those behind its hull of competing phases."]}}